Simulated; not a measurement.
{"formula": "CaH4P2O8", "space_group": "P-1", "property": "band gap under pressure", "method": {"name": "r²SCAN, from cells of slightly less and more volume with the shape and atoms relaxed, at 0 K", "program": "dft", "known_error": "In our tests of r²SCAN on nine mostly stiff crystals without moments, the gap's dE/d ln V was on average 1.0 eV from the measured one and its dE/dP 7 meV per GPa, though a soft crystal's error per GPa can be many times that."}, "notes": ["The remaining notes are on the crystal's structure and ground state.", "The gap in r²SCAN is typically 20 to 30% too narrow, by our tests."], "caution": "The crystal's structure or ground state is in some doubt; see the notes after the results.", "values": {"gap_slope_with_pressure_meV_per_GPa": 106, "gap_slope_with_log_volume_eV": -4.82, "least_direct_gap_slope_with_log_volume_eV": -3.29, "hydrostatic_bulk_modulus_GPa": 45.5}, "structure": {"cell": {"a": 5.551, "b": 7.545, "c": 8.225, "alpha": 110.09, "beta": 109.1, "gamma": 93.41}, "sites": [["Ca", "2i", 0.1872, 0.8133, 0.4177], ["H", "1a", 0, 0, 0], ["H", "1h", 0.5, 0.5, 0.5], ["H", "2i", 0.1434, 0.6242, 0.7705], ["H", "2i", 0.2384, 0.4834, 0.0087], ["H", "2i", 0.4124, 0.1766, 0.0629], ["P", "2i", 0.1725, 0.2345, 0.3116], ["P", "2i", 0.4833, 0.2429, 0.8418], ["O", "2i", 0.0346, 0.4159, 0.3218], ["O", "2i", 0.0416, 0.1023, 0.3725], ["O", "2i", 0.1623, 0.1376, 0.1111], ["O", "2i", 0.2338, 0.3194, 0.8141], ["O", "2i", 0.2784, 0.6032, 0.1227], ["O", "2i", 0.4353, 0.7887, 0.968], ["O", "2i", 0.4561, 0.3286, 0.4423], ["O", "2i", 0.4886, 0.073, 0.6814]], "relaxed_in": "r²SCAN", "starting_structure": "a calculated one from the Materials Project"}, "ground_state": {"method": "r²SCAN", "program": "dft", "energy_above_hull_meV_per_atom": 0, "band_gap_eV": 6.53, "magnetic_order": "none"}, "notes_on_the_results": {"notes": ["With 2% less and more volume (steps of 0.02 in ln V), and the shape and atoms relaxed, the pressure changes by +0.96 and −0.86 GPa, which is a bulk modulus of 45.5 GPa. Each 1% of volume changes a by 0.14%, b by 0.50% and c by 0.47%, and the angles too.", "The r²SCAN gap changes by +97 meV when squeezed and by −96 meV when stretched, so dE/d ln V is −4.82 eV and dE/dP is 105.9 meV per GPa.", "The least direct gap changes by +66 meV when squeezed and by −65 meV when stretched, so its dE/d ln V is −3.29 eV and its dE/dP is 72.2 meV per GPa.", "The remaining notes are on the crystal's structure and ground state.", "Learned potentials relaxed some other structures of this formula and put them higher, and DFT didn't calculate them, so one may still be lower."]}, "run_times": {"this_property": ["r²SCAN relaxation in a fixed cell, 11 runs (30 atoms, 128 k-points): from 22 s (4 steps) to 57 s (7 steps) on 16 vCPUs (AMD EPYC), summing to 7.8 min.", "r²SCAN single point with band energies, 3 runs (30 atoms, 36 k-points, bands at 64 k-points): 11 to 16 s each on 16 vCPUs (AMD EPYC), summing to 42 s.", "Together these used 2.3 vCPU-hours."]}}